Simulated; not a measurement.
{"formula": "Ta12Sn3As", "space_group": "Pmmm", "property": "orbital make-up of the electronic states", "method": {"name": "r²SCAN, with Löwdin's projections of the states", "program": "our DFT code", "known_error": "In our tests on 61 crystals, our DFT code and VASP agreed within 0.05 eV on a centre and 1 point on a share nine times in ten, but another choice of orbitals often changes a share by 10 to 60% of itself, and typically moves a centre by 0.1 eV, or by 0.3 for an early metal's d and 0.7 for a metal's p."}, "notes": ["Our DFT code projects the states on free atoms' orbitals, made orthogonal by Löwdin's method, and our own script averages over energy, so counts and shares are approximate.", "A shell's centre is the mean energy of the middle 80% of its filled states, over all its element's atoms, and its marks are the means around their 10% and 90% points. Its count includes its share of the bonds, so a formally empty shell has one too.", "Energies are from the Fermi level, and states are counted down to −17 eV. A shell may have gaps between its marks, so its centre is a mean and needn't be a level. Weight in a distant band can pull a mark far out, and the centre too.", "Densities of states are of both spins, and are converged to about 5%, except beside narrow peaks and in dips. Those at the Fermi level are averaged over about 0.1 eV, so beside a steep edge they take in its tail.", "The rest of the states lies in shells that aren't named, such as most elements' outer s, or in no orbital, as between the atoms. Most metals' empty p shells aren't projected on, so their neighbours' counts and shares take in part of that weight.", "These states are calculated without spin–orbit coupling, which would split Sn 5p and Ta 5d.", "The remaining notes are on the crystal's structure and ground state.", "r²SCAN puts grey tin, the reference for Sn, about 0.1 eV per atom too far below white tin, the metal (against the real difference in Mehl et al., arXiv:2010.07168). So a metal's formation energy can be about 0.1 eV too high for each Sn atom, as our fit to measured intermetallics also finds, with a wide scatter. That changes its energy above the hull only where elemental Sn is a competing phase."], "structure": {"cell": {"a": 5.256, "b": 5.251, "c": 10.511}, "sites": [["Ta", "2m", 0, 0.2492, 0], ["Ta", "2n", 0, 0.2522, 0.5], ["Ta", "2s", 0.5, 0, 0.1259], ["Ta", "2s", 0.5, 0, 0.3768], ["Ta", "4x", 0.2518, 0.5, 0.2569], ["Sn", "1f", 0.5, 0.5, 0], ["Sn", "2q", 0, 0, 0.2498], ["As", "1h", 0.5, 0.5, 0.5]], "relaxed_in": "r²SCAN", "starting_structure": "a calculated one, made by putting other elements into a structure from the Materials Project or the Crystallography Open Database and relaxing it with the learned potential PET-OMat"}, "values": {"filled_shells": {"Ta 5d": {"electrons_per_atom": 4.1, "centre_eV": -1.96, "lower_mark_eV": -4.8, "upper_mark_eV": -0.3}, "Sn 5s": {"electrons_per_atom": 1.2, "centre_eV": -8.69, "lower_mark_eV": -9.6, "upper_mark_eV": -5.0}, "Sn 5p": {"electrons_per_atom": 3.0, "centre_eV": -3.63, "lower_mark_eV": -5.8, "upper_mark_eV": -1.1}, "As 4s": {"electrons_per_atom": 1.5, "centre_eV": -12.31, "lower_mark_eV": -12.6, "upper_mark_eV": -8.4}, "As 4p": {"electrons_per_atom": 3.6, "centre_eV": -4.7, "lower_mark_eV": -6.2, "upper_mark_eV": -1.9}}, "states_at_the_fermi_level_per_eV_per_atom": 0.99, "mean_states_per_eV_per_atom_in_ranges_from_the_fermi_level": {"−1.5 to 0 eV": 0.97, "−0.3 to 0 eV": 1.17, "0 to 0.3 eV": 0.58, "0 to 1.5 eV": 0.41}, "shares_at_the_fermi_level_percent": {"Ta 5d": 87, "Sn 5p": 3, "As 4p": 1, "the rest": 9}, "states_at_the_fermi_level_per_eV_per_atom_of_its_element": {"Ta 5d": 1.15, "Sn 5s": 0.018, "Sn 5p": 0.16, "As 4s": 0.016, "As 4p": 0.1}}, "ground_state": {"method": "r²SCAN", "program": "our DFT code", "energy_above_hull_meV_per_atom": 53, "magnetic_order": "none"}, "notes_on_the_results": {"notes": ["Within 1.5 eV of the Fermi level the density of states, per eV and atom and averaged over about 0.1 eV, is highest (1.24) at −0.70 eV. It stays above half of that from −0.97 to +0.13 eV. Within 1.5 eV of the Fermi level it is lowest (0.22) at +0.50 eV."]}, "run_times": {"this_property": ["Our DFT code, r²SCAN single point with density of states (16 atoms, 196 k-points, 1,183-point k-mesh for the density of states): 32 s on 16 vCPUs (AMD EPYC)."]}}